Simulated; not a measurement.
{"formula": "La2Pt2O7", "space_group": "Fd-3m", "property": "dielectric response", "method": {"name": "r²SCAN perturbation theory, at 0 K", "program": "dft", "known_error": "In our tests against measurements, in r²SCAN, electronic permittivities over 5, in transition metals' compounds, were typically 16% too high (12 crystals), and static ones under 20 in those compounds were 13% off (10, mostly measured at room temperature)."}, "notes": ["In our tests on crystals that have gaps under 1.5 eV and no Pb or Bi, the electronic permittivity was up to 40% off.", "The indices and the reflectance, at normal incidence, hold well below the gap and above the vibrations, and the polarisability is by Clausius and Mossotti's relation.", "Tensors have x along a and y in the plane of a and b, and a Born tensor is that of the atom at its site's listed position, with a row for each direction of the field. An element's sites are numbered in the structure's order.", "The listed frequencies are harmonic, at Γ and transverse, with each degenerate set given once. Stability away from Γ wasn't calculated.", "The values leave out spin–orbit coupling.", "The remaining notes are on the crystal's structure and ground state.", "In our tests on compounds of Rh, Ir, Pd, Pt or Au with oxygen or a halogen, the gap in r²SCAN was typically 30 to 50% narrower than HSE06's, which may itself be too wide."], "caution": "Some of these results are doubtful; see the notes after them.", "values": {"static_permittivity": 16.2, "electronic_permittivity": 6.94, "ionic_permittivity": 9.27, "refractive_index": 2.63, "principal_refractive_indices": [2.635, 2.635, 2.635], "birefringence": 0.0, "reflectance_below_the_gap": 0.202, "electronic_polarisability_Å3_per_formula_unit": 23.2, "static_permittivity_tensor": [[16.2, 0, 0], [0, 16.2, 0], [0, 0, 16.2]], "electronic_permittivity_tensor": [[6.94, 0, 0], [0, 6.94, 0], [0, 0, 6.94]], "born_charges_e": [{"site": "La", "mean": 4.24, "tensor": [[4.24, 0.14, 0.14], [0.14, 4.24, 0.14], [0.14, 0.14, 4.24]]}, {"site": "Pt", "mean": 2.71, "tensor": [[2.71, -0.82, -0.82], [-0.82, 2.71, -0.82], [-0.82, -0.82, 2.71]]}, {"site": "O1", "mean": -2.83}, {"site": "O2", "mean": -1.84, "tensor": [[-1.3, 0, 0], [0, -2.12, -0.86], [0, -0.86, -2.12]]}], "infrared_active_frequencies_cm-1": [100, 144, 196, 297, 391, 518, 545], "permittivity_that_each_adds": [4.34, 1.01, 0.27, 0.86, 1.28, 0.0, 1.51], "other_optical_frequencies_cm-1": [59, 105, 157, 201, 201, 228, 293, 299, 318, 419, 434, 501, 502, 534, 537, 560, 588, 613], "highest_polar_longitudinal_frequency_cm-1": 614}, "structure": {"origin_choice": 2, "cell": {"a": 10.541}, "sites": [["La", "16c", 0, 0, 0], ["Pt", "16d", 0.5, 0.5, 0.5], ["O", "8a", 0.125, 0.125, 0.125], ["O", "48f", 0.4188, 0.125, 0.125]], "relaxed_in": "r²SCAN", "starting_structure": "a calculated one from the Materials Project"}, "ground_state": {"method": "r²SCAN", "program": "dft", "energy_above_hull_meV_per_atom": 1, "magnetic_order": "none"}, "notes_on_the_results": {"notes": ["The k-mesh may be coarse for the vibrations. It wasn't refined further, since a small error in their forces would change the static permittivity by under 4%.", "Of the 9.27 that the ions add to the mean permittivity, 4.34 comes from the vibration at 100 cm⁻¹ (kinetic energy 52% La and 39% Pt), 1.51 from that at 545 cm⁻¹ (88% O and 12% Pt) and 1.28 from that at 391 cm⁻¹ (88% O and 12% La). The polar vibrations' mean frequency, weighted by what each adds and taken over inverse squares, is 134 cm⁻¹.", "The lowest optical vibration's kinetic energy is 96% La, and the highest one's 100% O.", "The structure's symmetry forbids piezoelectricity."]}, "run_times": {"this_property": ["r²SCAN DFPT Γ-point phonons, permittivity and Born charges with their ground state (22 atoms, 4×4×4 k-mesh, further k-points of its own for the field's response): 51 s on 16 vCPUs (AMD EPYC)."]}}